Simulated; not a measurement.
{"formula": "Ba2Au4SnSb3", "space_group": "P-4m2", "property": "plasma frequency and Fermi velocity", "method": {"name": "r²SCAN+rVV10", "program": "The DFT code and BoltzTraP2 26.3.1", "known_error": "In our tests on 28 metals, its plasma frequencies missed the measured ones by 13% in the median and were mostly too high, most of all in the magnets Fe and FeSn, at 1.7 and 2.6 times the measured."}, "notes": ["BoltzTraP2 interpolated the bands from 3570 irreducible k-points. The sums over the Fermi surface are at 300 K, without spin–orbit coupling. The plasma frequency is Drude's, unscreened. All electrons are taken to have one mean free path λ, which isn't calculated. Correlations that make electrons heavier are left out."], "values": {"plasma_frequency_eV": 3.38, "rms_fermi_velocity_1e5_m_per_s": 6.05, "resistivity_times_mean_free_path_1e-16_ohm_m2": 28.5, "lowest_plasma_frequency_eV": 2.49, "highest_plasma_frequency_eV": 3.74, "resistivity_times_mean_free_path_along_best_axis_1e-16_ohm_m2": 23.3, "resistivity_times_mean_free_path_along_worst_axis_1e-16_ohm_m2": 51.9}, "structure": {"cell": {"a": 4.869, "c": 11.051}, "sites": [["Ba", "2g", 0, 0.5, 0.2389], ["Au", "1a", 0, 0, 0], ["Au", "1b", 0.5, 0.5, 0], ["Au", "2g", 0, 0.5, 0.6282], ["Sn", "1c", 0.5, 0.5, 0.5], ["Sb", "1d", 0, 0, 0.5], ["Sb", "2g", 0, 0.5, 0.8733]], "relaxed_in": "r²SCAN+rVV10", "starting_structure": "a calculated one from the Alexandria database"}, "ground_state": {"method": "r²SCAN+rVV10", "program": "dft", "energy_above_hull_meV_per_atom": 7, "magnetic_order": "none"}, "notes_on_the_results": {"notes": ["The plasma frequency is 3.74 eV in the ab plane and 2.49 along c, with a root mean square of 3.38. On their own k-mesh, these sums have 0.31 states per eV and atom at the Fermi level.", "The resistivity times λ is 23.3 × 10⁻¹⁶ Ω m² in the ab plane and 51.9 along c, with a harmonic mean of 28.5."]}, "run_times": {"this_property": ["r²SCAN+rVV10 single point with band energies, 14 runs (10 atoms, 192 k-points): from 11 s (bands at 40 k-points) to 62 s (bands at 1,190 k-points) on 16 vCPUs (AMD EPYC), summing to 9.4 min.", "BoltzTraP2, band interpolation and Boltzmann transport, 5 runs (10 atoms, 6 bands): from 4 s (40 irreducible k-points) to 17 s (1,350 irreducible k-points) on 4 vCPUs (AMD EPYC), summing to 40 s.", "BoltzTraP2, band interpolation and Boltzmann transport (10 atoms, 6 bands, 3,570 irreducible k-points): 69 s on 32 vCPUs (AMD EPYC).", "Together these used 3.2 vCPU-hours."]}}